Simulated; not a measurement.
{"formula": "ScAgSb2", "space_group": "P4/nmm", "property": "relaxed structure and formation energy", "method": {"name": "r²SCAN", "program": "dft", "known_error": "On compounds other than oxides and halides in our tests, it missed measured formation enthalpies by 0.06 eV per atom and volumes by 1.6% on average. Its competing phases and elements may have used any of our builds. Put on one zero, their energies agreed within 0.13 meV per atom in nine of ten, but about one magnetic run in fifty ended in another state."}, "notes": ["A learned potential took the relaxation's first steps, and DFT finished it. No distortion of lower symmetry was looked for, except any that an order of spins or orbitals brings, so the crystal may be unstable against one.", "The values with spin–orbit coupling rest on a further run, with no atom moved. All the others leave it out.", "The hull is built from a list of measured and predicted phases of these elements, in the same method. Most of those were relaxed by a learned potential and then loosely by DFT, which in a few left the potential's cell as it was.", "In our tests the cohesive energies of 22 transition metals missed by 0.4 eV per atom on average, and a compound carries its elements' errors in proportion.", "The states at the Fermi level are averaged over about 0.1 eV.", "A label such as Sb1 counts that element's sites, in the structure's order.", "The formation energy is relative to hcp Sc (ferromagnetic in r²SCAN, unlike the real metal; the moments lower that metal by about 40 meV per Sc atom), fcc Ag and rhombohedral Sb.", "Our list of phases has no other structure of this formula, so none was compared."], "values": {"formation_energy_eV_per_atom": -0.498, "energy_above_hull_meV_per_atom": 62, "cohesive_energy_eV_per_atom": 3.49, "band_gap_eV": 0.0, "states_at_fermi_level_per_eV_per_atom": 0.3, "unenhanced_sommerfeld_coefficient_mJ_per_K2_per_mol_of_atoms": 0.7, "density_g_per_cm3": 7.21, "volume_Å3_per_atom": 22.82, "magnetic_order": "none", "formation_energy_with_spin_orbit_eV_per_atom": -0.498, "band_gap_with_spin_orbit_eV": 0.0, "states_at_fermi_level_with_spin_orbit_per_eV_per_atom": 0.27, "dimensions_of_bonding": 3, "is_polar": false, "nearest_neighbours_Å": {"Ag–Sb": 2.89, "Sb–Sb": 2.96, "Sc–Sb": 3.08}, "neighbours": {"Sc": "8 Sb (4 at 3.08 and 4 at 3.17 Å) and 4 Ag at 3.53 Å [distorted cuboctahedron]", "Ag": "4 Sb at 2.89 Å, 4 Ag at 2.96 Å and 4 Sc at 3.53 Å [distorted cuboctahedron]", "Sb1": "4 Sb at 2.96 Å and 4 Sc at 3.17 Å", "Sb2": "4 Ag at 2.89 Å and 4 Sc at 3.08 Å"}, "lowest_mixture_of_other_formulas": [{"formula": "ScSb", "space_group": "Fm-3m", "share_of_atoms": 0.5, "formation_energy_eV_per_atom": -1.121, "structure_is_from": "the Materials Project"}, {"formula": "Ag", "share_of_atoms": 0.25}, {"formula": "Sb", "share_of_atoms": 0.25}], "energy_above_that_mixture_meV_per_atom": 62}, "structure": {"origin_choice": 2, "cell": {"a": 4.181, "c": 10.442}, "sites": [["Sc", "2c", 0.25, 0.25, 0.2723], ["Ag", "2a", 0.75, 0.25, 0], ["Sb", "2b", 0.75, 0.25, 0.5], ["Sb", "2c", 0.25, 0.25, 0.8089]], "relaxed_in": "r²SCAN", "before_relaxation": {"source": "a calculated one from the Alexandria database", "space_group": "P4/nmm", "origin_choice": 2, "cell": {"a": 4.272, "c": 10.03}, "sites": [["Sc", "2c", 0.25, 0.25, 0.2691], ["Ag", "2a", 0.75, 0.25, 0], ["Sb", "2b", 0.75, 0.25, 0.5], ["Sb", "2c", 0.25, 0.25, 0.8036]]}}, "notes_on_the_results": {"notes": ["The relaxed crystal is itself among the listed phases, one built by analogy with a form of YAgSb₂.", "No lower state came from starting with parallel spins.", "Its electrons could fill whole bands, but these overlap the next by at least 0.75 eV."]}, "run_times": {"relaxation_and_ground_state": ["The learned potential PET-MAD, first guess at the structure, which DFT may not use (8 atoms): 10 s on 4 vCPUs (AMD EPYC).", "r²SCAN single point, 5 runs (8 atoms): from 8 s (196 k-points, light settings) to 18 s (486 k-points) on 4 vCPUs (AMD EPYC), summing to 66 s.", "r²SCAN relaxation (8 atoms, 200 k-points, 5 steps): 15 s on 4 vCPUs (AMD EPYC).", "r²SCAN relaxation (8 atoms, 486 k-points, 6 steps): 11 s on 16 vCPUs (AMD EPYC).", "r²SCAN single point with band energies, 3 runs (8 atoms, 256 k-points): from 13 s (bands at 32 k-points) to 15 s (bands at 126 k-points) on 4 vCPUs (AMD EPYC), summing to 42 s.", "r²SCAN single point with band energies (8 atoms, 256 k-points, bands at 379 k-points): 10 s on 16 vCPUs (AMD EPYC).", "r²SCAN single point with density of states (8 atoms, 147 k-points, 1,176-point k-mesh for the density of states): 14 s on 4 vCPUs (AMD EPYC).", "r²SCAN+SOC single point with density of states (8 atoms, 147 k-points, 1,176-point k-mesh for the density of states): 20 s on 16 vCPUs (AMD EPYC).", "Together these used 21 vCPU-minutes."]}}